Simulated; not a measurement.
{"formula": "AgNiAlF6", "space_group": "P-31c", "property": "lattice thermal conductivity", "of": {"temperature_K": 300}, "method": {"name": "the phonons' Boltzmann equation with three-phonon, four-phonon and isotope scattering but none by spins, and wave-like tunnelling between branches, on forces from r²SCAN+U", "program": "The DFT code, phono3py 4.13 and FourPhonon 1.3, with our own scripts for the force constants", "known_error": "In our test of r²SCAN near 300 K on 44 crystals that are bonded in three dimensions, it lay typically 13% above single crystals' measured values and 50% above polycrystals', and one in ten was off by a factor of 2. None of those was a metal or a magnet, or held hydrogen."}, "notes": ["The crystal is taken as perfectly ordered, and any mixing of its elements on one kind of site, as in a solid solution, would usually lower the conductivity, and greatly if their masses differ widely.", "The conductivity is a mean over directions, for the perfect lattice as it is at 0 K, whether or not that survives to this temperature.", "The force constants were fitted to the forces in 78 randomly displaced supercells, with Born charges found by perturbation theory with PBEsol+U, on the crystal as relaxed in that, with a U of 6.2 eV on Ni.", "The forces are those of the ferromagnetic state that was calculated, at 0 K. Heat that the spins carry is left out, and so is their scattering of phonons. That scattering would lower the lattice's part, above all where the spins are disordered. In our test at 300 K, MnF₂, MnO and MnTe, and NiO and Fe₂O₃ with a U, came out at 0.7 to 1.4 times their measured conductivities, but Cr₂O₃ at 3.4 times.", "The strongest bonds set the cubic forces' share, which says little of a loosely held atom.", "The carriers' medians are weighted by the heat that each mode carries, and that of the free path needn't be the product of the other two. These medians follow whichever modes still carry the heat, so more scattering can raise them.", "The carriers' speed along a direction is only its part that way, and the figures that name no direction are of the mean.", "Branches are counted from the lowest at each wavevector.", "The phonons' mesh has 405 wavevectors, and a listed mode's share of the heat is that of all its equivalent wavevectors together. The modes nearest Γ also stand for the longer waves that the mesh misses, so their shares, and those of the lowest frequencies, depend on the mesh. The four-phonon rates are sampled at random, so the lifetime and share of a mode that is scattered mostly that way can be far off.", "Tunnelling between branches is in the conductivity, and is left out of the shares of the heat and of the medians.", "The heat capacity and the diffusivity too are the vibrations' alone.", "Wavevectors q are in the reciprocal axes of the conventional cell.", "The remaining notes are on the crystal's structure and ground state.", "In our tests on five chlorides and bromides, the gap in r²SCAN with a U was up to 1.5 eV too narrow. We have tested no fluoride, whose gap may be several eV too narrow.", "r²SCAN+U can choose the wrong magnetic order, or give one to a crystal that really has none."], "caution": "Some of these results are doubtful; see the notes after them.", "structure": {"cell": {"a": 5.107, "c": 10.384}, "sites": [["Ag", "2b", 0, 0, 0], ["Ni", "2c", "1/3", "2/3", 0.25], ["Al", "2d", "2/3", "1/3", 0.25], ["F", "12i", 0.0284, 0.385, 0.6517]], "relaxed_in": "r²SCAN+U (U = 2.4 eV on Ni)", "starting_structure": "a calculated one from the Alexandria database"}, "values": {"conductivity_W_per_m_K": 2.2, "conductivity_by_axis_W_per_m_K": {"a": 2.7, "b": 2.7, "c": 1.1}, "isotopically_pure_conductivity_W_per_m_K": 2.2, "conductivity_in_100_nm_grains_W_per_m_K": 2.0, "conductivity_by_axis_within_one_100_nm_grain_W_per_m_K": {"a": 2.5, "b": 2.5, "c": 0.96}, "frequency_below_which_heat_is_carried_in_100_nm_grains_cm-1": {"50%": 62, "90%": 252}, "percent_of_heat_by_the_lowest_three_branches_in_100_nm_grains": 41, "lattice_thermal_diffusivity_mm2_per_s": 0.85, "isochoric_heat_capacity_MJ_per_m3_K": 2.59, "heat_carriers": {"median_free_path_nm": 6.6, "median_speed_km_per_s": 1.9, "median_lifetime_ps": 3.7, "percent_of_heat_capacity_that_carries_half_the_heat": 3.3}, "heat_carriers_along_the_best_direction": {"median_speed_km_per_s": 1.6, "median_lifetime_ps": 3.6, "percent_of_heat_capacity_that_carries_half_the_heat": 2.1}, "heat_carriers_along_the_worst_direction": {"median_speed_km_per_s": 1.3, "median_lifetime_ps": 4.6, "percent_of_heat_capacity_that_carries_half_the_heat": 0.86}, "frequency_below_which_heat_is_carried_cm-1": {"50%": 59, "90%": 249}, "percent_of_heat_by_frequency_cm-1": {"0 to 50": 43, "50 to 100": 28, "100 to 150": 6, "150 to 200": 6, "200 to 250": 8, "250 to 300": 3, "300 to 350": 1, "350 to 400": 2, "over 400": 4}, "percent_of_heat_by_branch": {"1": 13, "2": 17, "3": 15, "4": 13, "5": 5, "6": 4, "7 to 54": 33}, "modes_that_carry_the_most_heat": [{"branch": 3, "at": "q = (1/9, 0, 0)", "equivalent_wavevectors": 6, "frequency_cm-1": 44, "speed_km_per_s": 4.8, "lifetime_ps": 9.9, "percent_of_heat": 6.3}, {"branch": 4, "at": "q = (1/9, 0, 1/5)", "equivalent_wavevectors": 12, "frequency_cm-1": 48, "speed_km_per_s": 4.5, "lifetime_ps": 5.4, "percent_of_heat": 4.6}, {"branch": 2, "at": "q = (1/9, 0, 1/5)", "equivalent_wavevectors": 12, "frequency_cm-1": 24, "speed_km_per_s": 2.5, "lifetime_ps": 14, "percent_of_heat": 3.7}, {"branch": 1, "at": "q = (1/9, 0, 1/5)", "equivalent_wavevectors": 12, "frequency_cm-1": 21, "speed_km_per_s": 2.0, "lifetime_ps": 13, "percent_of_heat": 2.3}, {"branch": 2, "at": "q = (1/9, 0, 0)", "equivalent_wavevectors": 6, "frequency_cm-1": 22, "speed_km_per_s": 2.6, "lifetime_ps": 11, "percent_of_heat": 2.1}, {"branch": 3, "at": "q = (0, 0, 1/5)", "equivalent_wavevectors": 2, "frequency_cm-1": 23, "speed_km_per_s": 3.5, "lifetime_ps": 20, "percent_of_heat": 1.8}, {"branch": 5, "at": "q = (1/9, 0, 2/5)", "equivalent_wavevectors": 12, "frequency_cm-1": 59, "speed_km_per_s": 3.6, "lifetime_ps": 3.5, "percent_of_heat": 1.6}, {"branch": 1, "at": "q = (1/9, 0, 2/5)", "equivalent_wavevectors": 12, "frequency_cm-1": 30, "speed_km_per_s": 1.9, "lifetime_ps": 11, "percent_of_heat": 1.4}], "heat_capacity_weighted_anharmonic_linewidth_percent_of_frequency": 2.7, "cubic_forces_at_classical_thermal_displacements_percent_of_harmonic": 18, "four_phonon_percent_of_heat_carrying_phonons_scattering": 17, "tunnelling_percent_of_conductivity": 14}, "ground_state": {"method": "r²SCAN+U", "program": "dft", "energy_above_hull_meV_per_atom": 36, "magnetic_order": "ferromagnetic", "kind_of_order_is_decided_in_this_method": false}, "notes_on_the_results": {"notes": ["The conductivity would be 19% higher without four-phonon scattering, and unchanged in the relaxation-time approximation.", "Our own correction for the longest sound waves, which phono3py's mesh samples poorly, gives 8% of the conductivity.", "The grains' walls are taken to scatter every phonon. The conductivity in grains includes 0.32 W/(m K) of tunnelling, which was calculated again with the walls' scattering added to the modes' widths. The values by axis within one grain include tunnelling.", "Tunnelling isn't calculated again for the mean values without four-phonon scattering and with one isotope of each element, but is held at 0.32 W/(m K).", "By the fitted force constants, the lowest optical mode at Γ is 51 cm⁻¹, moving the atoms mostly perpendicular to c, with 58% of its kinetic energy on F, 30% on Ni and 13% on Al; and the lowest mode of the waves that double the cell, at A, is 31 cm⁻¹, moving the atoms mostly perpendicular to c, with 40% of its kinetic energy on F, 30% on Ag and 21% on Ni. Under 40 cm⁻¹ the fit can be off by tens of cm⁻¹, and can hide a weak instability. A mode can be low because its atoms are heavy, so these shares needn't show which atom is held most loosely.", "A separate calculation of its harmonic spectrum, by frozen waves, found no imaginary mode at its own wavevectors.", "The remaining notes are on the crystal's structure and ground state.", "The magnetic order is undecided, since the lowest states are too close to rank with confidence."]}, "run_times": {"this_property": ["Drawing of randomly displaced supercells: 2 s on 4 vCPUs (AMD EPYC).", "r²SCAN+U single point, 82 runs (spin-polarised): from 10 s (54 atoms, 6 k-points) to 61 s (90 atoms, 2×2×2 k-mesh) on 16 vCPUs (AMD EPYC), summing to 39 min.", "PBEsol+U single point, 2 runs (18 atoms, spin-polarised): 9 s (48 k-points) and 26 s (256 k-points) on 4 vCPUs (AMD EPYC).", "PBEsol+U relaxation (18 atoms, 48 k-points, spin-polarised, 5 steps): 16 s on 4 vCPUs (AMD EPYC).", "PBEsol+U single point with band energies, 2 runs (18 atoms, 256 k-points, spin-polarised): 13 s (bands at 35 k-points) and 14 s (bands at 33 k-points) on 16 vCPUs (AMD EPYC).", "PBEsol+U DFPT permittivity and Born charges with their ground state (18 atoms, 75 k-points, further k-points of its own for the field's response, spin-polarised): 36 s on 16 vCPUs (AMD EPYC).", "phono3py and FourPhonon, phonon Boltzmann transport with three-phonon scattering and randomly sampled four-phonon processes, after a fit of force constants to given forces (18 atoms, 405 three-phonon q-points): 5.1 min on 16 vCPUs (AMD EPYC).", "Together these used 12 vCPU-hours."]}}